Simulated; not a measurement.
{"formula": "La2AlSi", "space_group": "Amm2", "property": "electric field gradients and quadrupole couplings", "method": {"name": "r²SCAN", "program": "dft", "known_error": "These runs use the DFT code's usual PAW data, as the ground state did."}, "notes": ["The gradients are for atoms at rest. Vzz is the tensor's principal value of largest size. A coupling is the size of eQVzz/h, for the isotope's tabulated quadrupole moment Q (Stone, IAEA, INDC(NDS)-0833, 2021). A site's number counts its element's sites in the structure's order.", "The gradients are those of the magnetic state, whose order, uneven filling of the orbitals or slight distortion can give a site a gradient or an asymmetry that the structure's symmetry forbids. Where it makes a site's atoms differ, the largest is given. An NQR line leaves out the hyperfine field of that order, which would split it.", "The remaining notes are on the crystal's structure and ground state.", "r²SCAN can give a metal moments that are too large, or that the real one lacks, and can choose the wrong order."], "caution": "Some of these results are doubtful; see the notes after them.", "structure": {"cell": {"a": 4.161, "b": 4.576, "c": 11.637}, "sites": [["La", "2a", 0, 0, 0], ["La", "2b", 0.5, 0, 0.2871], ["Al", "2a", 0, 0, 0.7055], ["Si", "2b", 0.5, 0, 0.5758]], "relaxed_in": "r²SCAN", "starting_structure": "a calculated one from the Alexandria database"}, "values": {"sites": {"La1": {"Vzz_1e21_V_per_m2": 1.21, "asymmetry": 0.32, "isotope": "139La", "quadrupole_coupling_size_MHz": 6.02, "highest_NQR_line_MHz": 1.28}, "La2": {"Vzz_1e21_V_per_m2": -3.38, "asymmetry": 0.61, "isotope": "139La", "quadrupole_coupling_size_MHz": 16.9, "highest_NQR_line_MHz": 3.47}, "Al": {"Vzz_1e21_V_per_m2": 1.31, "asymmetry": 0.49, "Vzz_axis": "along a", "isotope": "27Al", "quadrupole_coupling_size_MHz": 4.64, "highest_NQR_line_MHz": 1.34}, "Si": {"Vzz_1e21_V_per_m2": -1.13, "asymmetry": 0.79}}}, "ground_state": {"method": "r²SCAN", "program": "dft", "energy_above_hull_meV_per_atom": 0, "magnetic_order": "antiferromagnetic"}, "notes_on_the_results": {"notes": ["At La1, La2 and Si, a coarser mesh of k-points may change the gradient by up to a quarter, or by 0.04 × 10²¹ V/m² where it is small."]}, "run_times": {"this_property": ["r²SCAN single point with electric field gradients (8 atoms, 1,760 k-points, spin-polarised): 7.8 min on 16 vCPUs (Intel Xeon).", "r²SCAN single point with electric field gradients on a coarser k-mesh as a check (8 atoms, 864 k-points, spin-polarised): 1.9 min on 16 vCPUs (Intel Xeon).", "Together these used 2.6 vCPU-hours."]}}